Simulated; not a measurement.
{"formula": "VPN3", "space_group": "Amm2", "property": "electric field gradients and quadrupole couplings", "method": {"name": "r²SCAN", "program": "dft", "known_error": "In our tests on 74 crystals, none a known magnet or with a U, 83 quadrupole couplings lay typically 10% from the measured ones, but small ones can be far off, and in four salts with nearly degenerate d orbitals Fe's Mössbauer splittings were mostly 1.6 to 3 times too large."}, "notes": ["The gradients are for atoms at rest. Vzz is the tensor's principal value of largest size. A coupling is the size of eQVzz/h, for the isotope's tabulated quadrupole moment Q (Stone, IAEA, INDC(NDS)-0833, 2021). A site's number counts its element's sites in the structure's order.", "The gradients are those of the magnetic state, whose order, uneven filling of the orbitals or slight distortion can give a site a gradient or an asymmetry that the structure's symmetry forbids. Where it makes a site's atoms differ, the largest is given. An NQR line leaves out the hyperfine field of that order, which would split it.", "The remaining notes are on the crystal's structure and ground state.", "r²SCAN can give a metal moments that are too large, or that the real one lacks, and can choose the wrong order."], "caution": "Some of these results are doubtful; see the notes after them.", "structure": {"cell": {"a": 2.736, "b": 5.222, "c": 8.59}, "sites": [["V", "2a", 0, 0, 0], ["P", "2b", 0.5, 0, 0.3383], ["N", "2a", 0, 0, 0.2262], ["N", "4e", 0.5, 0.2411, 0.9395]], "relaxed_in": "r²SCAN", "starting_structure": "a calculated one from the Alexandria database"}, "values": {"sites": {"V": {"Vzz_1e21_V_per_m2": 9.48, "asymmetry": 0.3, "Vzz_axis": "along c (towards a neighbouring N)", "isotope": "51V", "quadrupole_coupling_size_MHz": 11.9, "highest_NQR_line_MHz": 2.53}, "P": {"Vzz_1e21_V_per_m2": -3.92, "asymmetry": 0.41}, "N1": {"Vzz_1e21_V_per_m2": -6.27, "asymmetry": 0.56, "isotope": "14N", "quadrupole_coupling_size_MHz": 3.1, "highest_NQR_line_MHz": 2.75}, "N2": {"Vzz_1e21_V_per_m2": 2.73, "asymmetry": 0.35, "isotope": "14N", "quadrupole_coupling_size_MHz": 1.35, "highest_NQR_line_MHz": 1.13}}}, "ground_state": {"method": "r²SCAN", "program": "dft", "energy_above_hull_meV_per_atom": 61, "magnetic_order": "ferromagnetic", "kind_of_order_is_decided_in_this_method": false}, "notes_on_the_results": {"notes": ["By Löwdin's projections, V's d orbitals hold 3.42 electrons, and dxy + dx²−y² − (dxz + dyz)/2 − dz² is +0.27, with z along the axis of Vzz. These counts move charge from anions to cations, so they compare only between sites with like neighbours, and to about 0.03 electron. A positive imbalance makes Vzz more positive, but uneven p orbitals, which aren't counted, often outweigh it.", "At P, N1 and N2, a coarser mesh of k-points may change the gradient by up to a quarter, or by 0.04 × 10²¹ V/m² where it is small.", "The remaining notes are on the crystal's structure and ground state.", "The magnetic order is undecided, since the lowest states are too close to rank with confidence.", "The ground state's bands, in r²SCAN, touch or overlap only slightly, and that functional can close a real gap."]}, "run_times": {"this_property": ["r²SCAN single point with electric field gradients, 2 runs (5 atoms, spin-polarised): 40 s (2,880 k-points) and 60 s (6,624 k-points) on 16 vCPUs (AMD EPYC).", "r²SCAN single point (5 atoms, 1,440 k-points, spin-polarised): 68 s on 4 vCPUs (AMD EPYC).", "Together these used 31 vCPU-minutes."]}}